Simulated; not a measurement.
{"formula": "Mn2SbAs", "space_group": "P-6m2", "property": "optical response and colour of a metal", "method": {"name": "r²SCAN", "program": "dft", "known_error": "In our tests on 21 metals, its reflectance near 633 nm missed the measured one by 4 percentage points in the median, but by 19 to 28 in copper, TiN and AuAl₂, and in an earlier test by 38 in VN."}, "notes": ["The spectrum is that of independent particles, without local fields or spin–orbit coupling. The free electrons' damping isn't calculated, but taken as 0.1 eV. The transitions between bands are smeared by 0.1 eV, and their lifetimes, which would smooth peaks and dips, are left out.", "A reflectance is a flat surface's at normal incidence, and the colour is that of its mirror reflection in daylight. They and ε are means over polarisations. The film is free-standing and has that mean ε, and the sunlight is AM1.5G. The sphere is far smaller than the wavelength, and a value for a range is a mean over photon energy.", "These are the figures of the magnetic order that is given, and can change much with that order. The plasma energy and colour can be far off if the moments are false.", "The lowest plasmon is taken as the first energy at which ε₁ rises through zero with an ε₂ under 2, or under 5 if that zero is sharp. The strongest peak of energy loss can lie far higher. Over 8 eV ε₁ often grazes zero, so the plasmon can be many eV wide, and another zero could have counted. Its energy hasn't been tested against measurement.", "The remaining notes are on the crystal's structure and ground state.", "r²SCAN can give a metal moments that are too large, or that the real one lacks, and can choose the wrong order.", "r²SCAN's large moments on Mn made several metals' volumes over 5% too large in our tests."], "values": {"unscreened_plasma_energy_of_free_electrons_eV": 4.73, "least_unscreened_plasma_energy_over_polarisations_eV": 4.63, "polarisation_of_plasmon_and_onset": "none, as they are those of the mean ε", "lowest_plasmon_eV": 17.07, "interband_onset_eV": null, "reflectance_percent": {"450 nm": 46, "550 nm": 50, "633 nm": 57, "650 nm": 59}, "permittivity_at_633_nm": {"ε1": -5.7, "ε2": 13}, "interband_ε2": {"0.5 eV": 97, "0.75 eV": 63, "1 eV": 29, "1.25 eV": 20, "1.5 eV": 17, "2 eV": 12, "3 eV": 10, "5 eV": 8.1}, "plasmonic_quality_−ε1/ε2_at_633_nm": 0.43, "colour_CIELAB": {"L*": 77, "a*": 4, "b*": 5, "C*": 7}, "sunlight_absorbed_by_an_opaque_piece_percent": 38, "daylight_through_a_10_nm_film_percent": 35, "width_of_hyperbolic_range_eV": 0.0, "absorption_of_a_small_sphere_in_water_um2_per_um3": {"400 to 700 nm": 22, "700 to 1350 nm": 5.9}, "mean_interband_ε2_from_800_to_2500_nm": 41}, "structure": {"cell": {"a": 3.926, "c": 5.88}, "sites": [["Mn", "2g", 0, 0, 0.2648], ["Sb", "1c", "1/3", "2/3", 0], ["As", "1f", "2/3", "1/3", 0.5]], "relaxed_in": "r²SCAN", "starting_structure": "a calculated one from the Materials Project"}, "ground_state": {"method": "r²SCAN", "program": "dft", "energy_above_hull_meV_per_atom": 38, "magnetic_order": "ferromagnetic"}, "notes_on_the_results": {"notes": ["The free electrons' plasma energy is 4.73 eV (4.8 across c and 4.6 along c). The mean ε₁ first rises through zero at 3.44 eV, but with an ε₂ of 8.8 that is too damped to count as a plasmon. The lowest zero that is sharp, or has little loss, is the plasmon at 17.07 eV. By axis, the lowest plasmons are: none under 8 eV (a zero at 3.34 eV is too damped) across c and 7.10 eV (a zero at 3.68 eV is too damped) along c.", "Up to 8 eV, the mean ε₂ of the transitions between bands has a local peak of 98 at 0.5 eV. It is already over 1 at 0.3 eV, the lowest energy that is looked at, so no onset is given. A clear window, in which it stays under 1 just above the plasmon, is looked for only where the plasmon lies under 5 eV.", "At 633 nm, depending on the polarisation, it reflects 56% across c and 61% along c, a contrast of 5 points.", "The absorption of a small sphere of it in water has no strong, clear peak between 0.5 and 5 eV, but rises to 57 μm² per μm³ by 5 eV. The sphere's plasmon needs ε₁ near −3.5 and a small ε₂.", "From 3.95 eV to 4.81 eV, ε₁ is negative for one polarisation and positive for another, and that is the widest of several such stretches. But to count as hyperbolic it has to be larger in size than ε₂ in both, and no such range is 0.05 eV wide. Within that stretch it comes nearest at 4.09 eV, where ε is 1.2 + 9.8i across c and −1.2 + 9.4i along c."]}, "run_times": {"this_property": ["r²SCAN single point with independent-particle optics (4 atoms, 3,468 k-points, 70 bands, k·p interpolation between the k-points, spin-polarised): 3.2 min on 4 vCPUs (AMD EPYC)."]}}